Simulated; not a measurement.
{"series": "Single H atoms in oxygen vacancies in amorphous InGaZnO₄ of low density (5.24 g/cm³)", "what_changes": "the site, named by the metals about the O that was taken out", "about": "These values are gathered from the members' own records, and the series may have further members that aren't given here. A pair of members is compared in the methods that have both. The methods disagree on it if two put it in opposite orders, each by more than any stated margin, and it's otherwise too close to tell if one is within that margin. Signs are counted likewise. A percentage is null where the mean size is within the margin. Agreement between methods doesn't show that they're right.", "quantities": [{"quantity": "the level (+1/−1) from the conduction edge, in eV", "methods_and_checks": ["Plane-wave PAW DFT, in periodic amorphous cells of about 72 metal atoms that a learned potential quenched and r²SCAN relaxed. r²SCAN found the structures, and the hybrids are single points there. DD-PBE0 has 1/ε∞ of exact exchange, and HISS is a double range-separated hybrid. \"HSE06, relaxed\" is no single point, but has each structure converged again in HSE06. At each charge DFT relaxed starting structures about the site, and for a full shell that stayed there a learned potential proposed more. The lowest form at the site was taken, which needn't be the lowest in the cell. Where hops were searched, it then settled, step by step, into any lower minimum that it reaches with its electrons kept, either over less than 0.2 eV or, if that minimum is no hop away, by a way no higher than its lowest hop. Values are for the settled form unless they say otherwise. Only forms with the H on metal were searched, and a hydroxyl beside trapped electrons may lie lower. Further electrons count as the defect's if a metal within 4.2 Å of the H has a good share of them, so their trap may be a new bond beside it. Some starts at −1 moved metals or an O by 1 to 3 Å to make room for one, and how fast such a form arises is unknown. The learned potential followed up only the first round of those starts, and only where that gave a new or lower form. A formation energy has the Fermi level at the conduction edge, counts O from ½O₂ and H from ½H₂ at rest, and has Kumagai and Oba's correction for a charge's images. A level (q/q′) is the Fermi level at which those charges tie. Levels are counted from the same method's conduction edge in the perfect cell, with its atoms at rest, so a negative one is in the gap and a positive one in the band. A site that has no such form, as one that traps nothing, has no value. From each method's conduction edge, 29 levels lay on average 0.57 eV higher in r²SCAN than in the RPA with G₀W₀'s edge, and 0.40 higher in HSE06 (19 and 14% of G₀W₀'s gap). DD-PBE0's and HISS's differed from the RPA's by 2 and 5% of it (root mean squares), though their gaps are 17% wider. In a larger sample r²SCAN's offset from the RPA was about 60% greater in Ga₂O₃ than in In-rich films, and HSE06's 35% (from seven and eight levels), so both probably understate a fall in levels with Ga. Shallow forms may ionise in a larger cell, and are commonest in films with little Ga. We found no measured thermodynamic level or formation energy of this defect in an amorphous film, so those and their trends with composition are unchecked. In crystalline ZnO, r²SCAN makes H on an O site a shallow donor, as is observed. Five of hydrogen's harmonic wavenumbers in crystalline ZnO and In₂O₃ were 5.3% from measured ones in r²SCAN (root mean square, with the stretches' anharmonicity taken out), which just misses our bar of 5%. This defect's two were 8% low and 5% high. HSE06's gap of amorphous InGaZnO₄ is 21% under measured ones, and DD-PBE0's and HISS's are 8 to 9% over."], "members": [{"member": "cell 1, site 110 (InGaZn)", "note": "Its trapped form is shallow in r²SCAN.", "r²SCAN": 0.38, "HSE06": 0.24, "DD-PBE0": -0.19, "HISS": 0.1, "HSE06, relaxed": 0.2}, {"member": "cell 1, site 128 (GaZn2)", "r²SCAN": 0.97, "HSE06": 0.82, "DD-PBE0": 0.34, "HISS": 0.61, "HSE06, relaxed": 0.78}, {"member": "cell 1, site 167 (InGaZn)", "r²SCAN": 0.35, "HSE06": 0.11, "DD-PBE0": -0.38, "HISS": -0.19, "HSE06, relaxed": 0.08}, {"member": "cell 2, site 101 (InGa2Zn)", "note": "Its trapped form is shallow in r²SCAN.", "r²SCAN": 0.67, "HSE06": 0.5, "DD-PBE0": 0.02, "HISS": 0.24}, {"member": "cell 2, site 117 (In2Zn2)", "r²SCAN": 0.65, "HSE06": 0.36, "DD-PBE0": -0.19, "HISS": -0.07, "HSE06, relaxed": 0.31}, {"member": "cell 2, site 87 (In2Zn)", "note": "Its trapped form is shallow in r²SCAN.", "r²SCAN": 0.79, "HSE06": 0.6, "DD-PBE0": 0.13, "HISS": 0.38, "HSE06, relaxed": 0.55}, {"member": "cell 3, site 140 (Ga2Zn)", "r²SCAN": 0.82, "HSE06": 0.54, "DD-PBE0": 0.04, "HISS": 0.29, "HSE06, relaxed": 0.47}, {"member": "cell 3, site 144 (In2Zn2)", "r²SCAN": 0.14, "HSE06": -0.23, "DD-PBE0": -0.78, "HISS": -0.68, "HSE06, relaxed": -0.31}, {"member": "cell 3, site 156 (Ga2Zn)", "r²SCAN": 0.44, "HSE06": 0.18, "HISS": -0.25}, {"member": "cell 4, site 124 (In2Zn2)", "note": "Its trapped form is shallow in r²SCAN.", "r²SCAN": 0.73, "HSE06": 0.49, "DD-PBE0": 0.01, "HISS": 0.28, "HSE06, relaxed": 0.45}, {"member": "cell 4, site 93 (Ga2Zn)", "note": "Its defect led to a lower form of the cell.", "r²SCAN": 0.9, "HSE06": 0.7, "DD-PBE0": 0.19, "HISS": 0.37, "HSE06, relaxed": 0.66}, {"member": "cell 4, site 95 (InGaZn)", "note": "Its defect led to a lower form of the cell.", "r²SCAN": 0.37, "HSE06": 0.14, "DD-PBE0": -0.33, "HISS": -0.08, "HSE06, relaxed": 0.1}, {"member": "cell 5, site 109 (Ga2Zn)", "r²SCAN": 0.76, "HSE06": 0.56, "DD-PBE0": 0.09, "HISS": 0.34, "HSE06, relaxed": 0.54}, {"member": "cell 5, site 151 (Ga2Zn)", "r²SCAN": 0.58, "HSE06": 0.4, "DD-PBE0": -0.1, "HISS": 0.13, "HSE06, relaxed": 0.37}, {"member": "cell 5, site 98 (InGaZn)", "note": "Its trapped form is shallow in r²SCAN."}, {"member": "cell 6, site 159 (In2Ga)", "r²SCAN": 0.62, "HSE06": 0.47, "DD-PBE0": 0.03, "HISS": 0.32, "HSE06, relaxed": 0.44}, {"member": "cell 6, site 162 (InZn2)", "r²SCAN": 0.45, "HSE06": 0.27, "DD-PBE0": -0.23, "HISS": 0.02, "HSE06, relaxed": 0.23}, {"member": "cell 6, site 94 (In2Ga)", "r²SCAN": 0.47, "HSE06": 0.29, "DD-PBE0": -0.2, "HISS": 0.03, "HSE06, relaxed": 0.25}, {"member": "cell 7, site 102 (In2GaZn)", "r²SCAN": 0.4, "HSE06": 0.22, "DD-PBE0": -0.27, "HISS": -0.04, "HSE06, relaxed": 0.18}, {"member": "cell 7, site 142 (Ga2Zn2)", "r²SCAN": 0.52, "HSE06": 0.36, "DD-PBE0": -0.11, "HISS": 0.14, "HSE06, relaxed": 0.32}, {"member": "cell 7, site 77 (InGaZn)", "r²SCAN": 0.38, "HSE06": 0.15, "DD-PBE0": -0.36, "HISS": -0.18, "HSE06, relaxed": 0.11}, {"member": "cell 8, site 117 (InZn2)", "DD-PBE0": -0.11, "HISS": 0.08, "HSE06, relaxed": 0.33}, {"member": "cell 8, site 75 (Ga2Zn)", "r²SCAN": 0.92, "HSE06": 0.62, "DD-PBE0": 0.12, "HISS": 0.31, "HSE06, relaxed": 0.58}, {"member": "cell 8, site 78 (GaZn2)", "note": "Its trapped form is shallow in r²SCAN.", "r²SCAN": 0.89, "HSE06": 0.8, "DD-PBE0": 0.37, "HISS": 0.72, "HSE06, relaxed": 0.77}]}, {"quantity": "the level (+1/−1) from the conduction edge once each charge has made the most downhill of its lowest few hops, if any, in eV", "methods_and_checks": ["Plane-wave PAW DFT, in periodic amorphous cells of about 72 metal atoms that a learned potential quenched and r²SCAN relaxed. r²SCAN found the structures, and the hybrids are single points there. DD-PBE0 has 1/ε∞ of exact exchange, and HISS is a double range-separated hybrid. \"HSE06, relaxed\" is no single point, but has each structure converged again in HSE06. At each charge DFT relaxed starting structures about the site, and for a full shell that stayed there a learned potential proposed more. The lowest form at the site was taken, which needn't be the lowest in the cell. Where hops were searched, it then settled, step by step, into any lower minimum that it reaches with its electrons kept, either over less than 0.2 eV or, if that minimum is no hop away, by a way no higher than its lowest hop. Values are for the settled form unless they say otherwise. Only forms with the H on metal were searched, and a hydroxyl beside trapped electrons may lie lower. Further electrons count as the defect's if a metal within 4.2 Å of the H has a good share of them, so their trap may be a new bond beside it. Some starts at −1 moved metals or an O by 1 to 3 Å to make room for one, and how fast such a form arises is unknown. The learned potential followed up only the first round of those starts, and only where that gave a new or lower form. A formation energy has the Fermi level at the conduction edge, counts O from ½O₂ and H from ½H₂ at rest, and has Kumagai and Oba's correction for a charge's images. A level (q/q′) is the Fermi level at which those charges tie. Levels are counted from the same method's conduction edge in the perfect cell, with its atoms at rest, so a negative one is in the gap and a positive one in the band. A site that has no such form, as one that traps nothing, has no value. From each method's conduction edge, 29 levels lay on average 0.57 eV higher in r²SCAN than in the RPA with G₀W₀'s edge, and 0.40 higher in HSE06 (19 and 14% of G₀W₀'s gap). DD-PBE0's and HISS's differed from the RPA's by 2 and 5% of it (root mean squares), though their gaps are 17% wider. In a larger sample r²SCAN's offset from the RPA was about 60% greater in Ga₂O₃ than in In-rich films, and HSE06's 35% (from seven and eight levels), so both probably understate a fall in levels with Ga. Shallow forms may ionise in a larger cell, and are commonest in films with little Ga. We found no measured thermodynamic level or formation energy of this defect in an amorphous film, so those and their trends with composition are unchecked. In crystalline ZnO, r²SCAN makes H on an O site a shallow donor, as is observed. Five of hydrogen's harmonic wavenumbers in crystalline ZnO and In₂O₃ were 5.3% from measured ones in r²SCAN (root mean square, with the stretches' anharmonicity taken out), which just misses our bar of 5%. This defect's two were 8% low and 5% high. HSE06's gap of amorphous InGaZnO₄ is 21% under measured ones, and DD-PBE0's and HISS's are 8 to 9% over."], "members": [{"member": "cell 1, site 110 (InGaZn)", "note": "Its trapped form is shallow in r²SCAN.", "r²SCAN": 0.6, "HSE06": 0.55, "DD-PBE0": 0.14, "HISS": 0.45, "HSE06, relaxed": 0.5}, {"member": "cell 1, site 128 (GaZn2)", "r²SCAN": 0.97, "HSE06": 0.82, "DD-PBE0": 0.34, "HISS": 0.61, "HSE06, relaxed": 0.78}, {"member": "cell 1, site 167 (InGaZn)", "r²SCAN": 0.49, "HSE06": 0.24, "DD-PBE0": -0.3, "HISS": -0.18, "HSE06, relaxed": 0.21}, {"member": "cell 2, site 101 (InGa2Zn)", "note": "Its trapped form is shallow in r²SCAN.", "r²SCAN": 0.78, "DD-PBE0": 0.11, "HISS": 0.23, "HSE06, relaxed": 0.56}, {"member": "cell 2, site 117 (In2Zn2)", "r²SCAN": 0.74, "HSE06": 0.56, "DD-PBE0": 0.04, "HISS": 0.19, "HSE06, relaxed": 0.5}, {"member": "cell 2, site 87 (In2Zn)", "note": "Its trapped form is shallow in r²SCAN.", "r²SCAN": 1.06, "HSE06": 0.9, "DD-PBE0": 0.41, "HISS": 0.61, "HSE06, relaxed": 0.85}, {"member": "cell 3, site 140 (Ga2Zn)", "r²SCAN": 0.82, "HSE06": 0.54, "DD-PBE0": 0.04, "HISS": 0.29, "HSE06, relaxed": 0.47}, {"member": "cell 3, site 144 (In2Zn2)", "r²SCAN": 0.34, "HSE06": 0.04, "DD-PBE0": -0.52, "HISS": -0.43, "HSE06, relaxed": -0.04}, {"member": "cell 3, site 156 (Ga2Zn)", "r²SCAN": 0.44, "HSE06": 0.18, "HISS": -0.25}, {"member": "cell 4, site 124 (In2Zn2)", "note": "Its trapped form is shallow in r²SCAN.", "r²SCAN": 0.73, "HSE06": 0.49, "DD-PBE0": 0.01, "HISS": 0.28, "HSE06, relaxed": 0.45}, {"member": "cell 4, site 93 (Ga2Zn)", "note": "Its defect led to a lower form of the cell.", "r²SCAN": 0.9, "HSE06": 0.7, "DD-PBE0": 0.19, "HISS": 0.37, "HSE06, relaxed": 0.66}, {"member": "cell 4, site 95 (InGaZn)", "note": "Its defect led to a lower form of the cell.", "r²SCAN": 0.51, "HSE06": 0.32, "DD-PBE0": -0.17, "HISS": 0.05, "HSE06, relaxed": 0.28}, {"member": "cell 5, site 109 (Ga2Zn)", "HSE06": 0.91, "DD-PBE0": 0.42, "HISS": 0.66, "HSE06, relaxed": 0.89}, {"member": "cell 5, site 151 (Ga2Zn)", "r²SCAN": 0.75, "HSE06": 0.58, "DD-PBE0": 0.04, "HISS": 0.18, "HSE06, relaxed": 0.56}, {"member": "cell 5, site 98 (InGaZn)", "note": "Its trapped form is shallow in r²SCAN."}, {"member": "cell 6, site 159 (In2Ga)", "r²SCAN": 0.62, "HSE06": 0.47, "DD-PBE0": 0.03, "HISS": 0.32, "HSE06, relaxed": 0.44}, {"member": "cell 6, site 162 (InZn2)", "r²SCAN": 0.45, "HSE06": 0.27, "DD-PBE0": -0.23, "HISS": 0.02, "HSE06, relaxed": 0.23}, {"member": "cell 6, site 94 (In2Ga)", "r²SCAN": 0.67, "HSE06": 0.47, "DD-PBE0": -0.01, "HISS": 0.24, "HSE06, relaxed": 0.43}, {"member": "cell 7, site 102 (In2GaZn)", "r²SCAN": 0.57, "HSE06": 0.41, "DD-PBE0": -0.08, "HISS": 0.14, "HSE06, relaxed": 0.36}, {"member": "cell 7, site 142 (Ga2Zn2)", "r²SCAN": 0.74, "HSE06": 0.56, "DD-PBE0": 0.06, "HISS": 0.22, "HSE06, relaxed": 0.52}, {"member": "cell 7, site 77 (InGaZn)", "r²SCAN": 0.65, "HSE06": 0.51, "DD-PBE0": 0.01, "HISS": 0.23, "HSE06, relaxed": 0.46}, {"member": "cell 8, site 117 (InZn2)", "DD-PBE0": -0.11, "HISS": 0.08, "HSE06, relaxed": 0.33}, {"member": "cell 8, site 75 (Ga2Zn)", "r²SCAN": 0.98, "HSE06": 0.72, "DD-PBE0": 0.22, "HISS": 0.4, "HSE06, relaxed": 0.68}, {"member": "cell 8, site 78 (GaZn2)", "note": "Its trapped form is shallow in r²SCAN.", "r²SCAN": 0.89, "HSE06": 0.8, "DD-PBE0": 0.37, "HISS": 0.72, "HSE06, relaxed": 0.77}]}, {"quantity": "the formation energy at charge +1, in eV", "methods_and_checks": ["Plane-wave PAW DFT, in periodic amorphous cells of about 72 metal atoms that a learned potential quenched and r²SCAN relaxed. r²SCAN found the structures, and the hybrids are single points there. DD-PBE0 has 1/ε∞ of exact exchange, and HISS is a double range-separated hybrid. \"HSE06, relaxed\" is no single point, but has each structure converged again in HSE06. At each charge DFT relaxed starting structures about the site, and for a full shell that stayed there a learned potential proposed more. The lowest form at the site was taken, which needn't be the lowest in the cell. Where hops were searched, it then settled, step by step, into any lower minimum that it reaches with its electrons kept, either over less than 0.2 eV or, if that minimum is no hop away, by a way no higher than its lowest hop. Values are for the settled form unless they say otherwise. Only forms with the H on metal were searched, and a hydroxyl beside trapped electrons may lie lower. Further electrons count as the defect's if a metal within 4.2 Å of the H has a good share of them, so their trap may be a new bond beside it. Some starts at −1 moved metals or an O by 1 to 3 Å to make room for one, and how fast such a form arises is unknown. The learned potential followed up only the first round of those starts, and only where that gave a new or lower form. A formation energy has the Fermi level at the conduction edge, counts O from ½O₂ and H from ½H₂ at rest, and has Kumagai and Oba's correction for a charge's images. A level (q/q′) is the Fermi level at which those charges tie. Levels are counted from the same method's conduction edge in the perfect cell, with its atoms at rest, so a negative one is in the gap and a positive one in the band. A site that has no such form, as one that traps nothing, has no value. From each method's conduction edge, 29 levels lay on average 0.57 eV higher in r²SCAN than in the RPA with G₀W₀'s edge, and 0.40 higher in HSE06 (19 and 14% of G₀W₀'s gap). DD-PBE0's and HISS's differed from the RPA's by 2 and 5% of it (root mean squares), though their gaps are 17% wider. In a larger sample r²SCAN's offset from the RPA was about 60% greater in Ga₂O₃ than in In-rich films, and HSE06's 35% (from seven and eight levels), so both probably understate a fall in levels with Ga. Shallow forms may ionise in a larger cell, and are commonest in films with little Ga. We found no measured thermodynamic level or formation energy of this defect in an amorphous film, so those and their trends with composition are unchecked. In crystalline ZnO, r²SCAN makes H on an O site a shallow donor, as is observed. Five of hydrogen's harmonic wavenumbers in crystalline ZnO and In₂O₃ were 5.3% from measured ones in r²SCAN (root mean square, with the stretches' anharmonicity taken out), which just misses our bar of 5%. This defect's two were 8% low and 5% high. HSE06's gap of amorphous InGaZnO₄ is 21% under measured ones, and DD-PBE0's and HISS's are 8 to 9% over."], "members": [{"member": "cell 1, site 110 (InGaZn)", "r²SCAN": 3.23, "HSE06": 3.35, "DD-PBE0": 3.93, "HISS": 3.96, "HSE06, relaxed": 3.37}, {"member": "cell 1, site 128 (GaZn2)", "r²SCAN": 3.03, "HSE06": 3.11, "DD-PBE0": 3.69, "HISS": 3.69, "HSE06, relaxed": 3.14}, {"member": "cell 1, site 167 (InGaZn)", "r²SCAN": 3.66, "HSE06": 3.7, "DD-PBE0": 4.25, "HISS": 4.31, "HSE06, relaxed": 3.73}, {"member": "cell 2, site 101 (InGa2Zn)", "r²SCAN": 3.71, "HSE06": 3.77, "DD-PBE0": 4.32, "HISS": 4.32}, {"member": "cell 2, site 117 (In2Zn2)", "r²SCAN": 2.98, "HSE06": 3.2, "DD-PBE0": 3.88, "HISS": 4.08, "HSE06, relaxed": 3.24}, {"member": "cell 2, site 87 (In2Zn)", "r²SCAN": 2.75, "HSE06": 2.84, "DD-PBE0": 3.41, "HISS": 3.48, "HSE06, relaxed": 2.89}, {"member": "cell 3, site 140 (Ga2Zn)", "r²SCAN": 2.89, "HSE06": 3.09, "DD-PBE0": 3.7, "HISS": 3.77, "HSE06, relaxed": 3.18}, {"member": "cell 3, site 144 (In2Zn2)", "r²SCAN": 3.01, "HSE06": 3.25, "DD-PBE0": 3.86, "HISS": 4.0, "HSE06, relaxed": 3.34}, {"member": "cell 3, site 156 (Ga2Zn)", "r²SCAN": 2.86, "HSE06": 3.01, "DD-PBE0": 3.68, "HISS": 3.83}, {"member": "cell 4, site 124 (In2Zn2)", "r²SCAN": 3.21, "HSE06": 3.32, "DD-PBE0": 3.88, "HISS": 3.9, "HSE06, relaxed": 3.36}, {"member": "cell 4, site 93 (Ga2Zn)", "note": "Its defect led to a lower form of the cell.", "r²SCAN": 2.89, "HSE06": 3.03, "DD-PBE0": 3.62, "HISS": 3.67, "HSE06, relaxed": 3.07}, {"member": "cell 4, site 95 (InGaZn)", "note": "Its defect led to a lower form of the cell.", "r²SCAN": 2.98, "HSE06": 3.1, "DD-PBE0": 3.68, "HISS": 3.73, "HSE06, relaxed": 3.12}, {"member": "cell 5, site 109 (Ga2Zn)", "r²SCAN": 3.54, "HSE06": 3.62, "DD-PBE0": 4.17, "HISS": 4.19, "HSE06, relaxed": 3.65}, {"member": "cell 5, site 151 (Ga2Zn)", "r²SCAN": 3.74, "HSE06": 3.8, "DD-PBE0": 4.35, "HISS": 4.33, "HSE06, relaxed": 3.83}, {"member": "cell 5, site 98 (InGaZn)", "r²SCAN": 2.72, "HSE06": 2.77, "DD-PBE0": 3.33, "HISS": 3.36}, {"member": "cell 6, site 159 (In2Ga)", "r²SCAN": 3.11, "HSE06": 3.19, "DD-PBE0": 3.72, "HISS": 3.68, "HSE06, relaxed": 3.21}, {"member": "cell 6, site 162 (InZn2)", "r²SCAN": 2.59, "HSE06": 2.57, "DD-PBE0": 3.12, "HISS": 3.06, "HSE06, relaxed": 2.61}, {"member": "cell 6, site 94 (In2Ga)", "r²SCAN": 3.43, "HSE06": 3.49, "DD-PBE0": 4.07, "HISS": 4.08, "HSE06, relaxed": 3.52}, {"member": "cell 7, site 102 (In2GaZn)", "r²SCAN": 3.23, "HSE06": 3.3, "DD-PBE0": 3.88, "HISS": 3.88, "HSE06, relaxed": 3.35}, {"member": "cell 7, site 142 (Ga2Zn2)", "r²SCAN": 3.93, "HSE06": 4.03, "DD-PBE0": 4.58, "HISS": 4.59, "HSE06, relaxed": 4.05}, {"member": "cell 7, site 77 (InGaZn)", "r²SCAN": 3.12, "HSE06": 3.32, "DD-PBE0": 3.9, "HISS": 4.0, "HSE06, relaxed": 3.37}, {"member": "cell 8, site 117 (InZn2)", "r²SCAN": 2.89, "HSE06": 3.23, "DD-PBE0": 3.85, "HISS": 4.01, "HSE06, relaxed": 3.29}, {"member": "cell 8, site 75 (Ga2Zn)", "r²SCAN": 2.93, "HSE06": 3.05, "DD-PBE0": 3.61, "HISS": 3.65, "HSE06, relaxed": 3.09}, {"member": "cell 8, site 78 (GaZn2)", "r²SCAN": 2.99, "HSE06": 3.12, "DD-PBE0": 3.67, "HISS": 3.58, "HSE06, relaxed": 3.15}], "agreement": {"margin": 0.05, "all methods": {"on_each_member's_sign": {"agree": 24, "disagree": 0}, "on_each_pair's_order": {"agree": 203, "disagree": 29, "too_close_to_tell": 44}}, "HSE06 against r²SCAN": {"on_each_member's_sign": {"agree": 24, "disagree": 0}, "on_each_pair's_order": {"agree": 232, "disagree": 4, "too_close_to_tell": 40}, "mean_difference": 0.118, "mean_absolute_difference_as_percent_of_the_mean_size": 3.8, "mean_absolute_difference_in_changes_between_members_as_percent_of_their_mean_size": 21.1}, "DD-PBE0 against r²SCAN": {"on_each_member's_sign": {"agree": 24, "disagree": 0}, "on_each_pair's_order": {"agree": 214, "disagree": 7, "too_close_to_tell": 55}, "mean_difference": 0.697, "mean_absolute_difference_as_percent_of_the_mean_size": 22.2, "mean_absolute_difference_in_changes_between_members_as_percent_of_their_mean_size": 29.1}, "HISS against r²SCAN": {"on_each_member's_sign": {"agree": 24, "disagree": 0}, "on_each_pair's_order": {"agree": 206, "disagree": 26, "too_close_to_tell": 44}, "mean_difference": 0.739, "mean_absolute_difference_as_percent_of_the_mean_size": 23.5, "mean_absolute_difference_in_changes_between_members_as_percent_of_their_mean_size": 46.2}, "HSE06, relaxed against r²SCAN": {"on_each_member's_sign": {"agree": 21, "disagree": 0}, "on_each_pair's_order": {"agree": 167, "disagree": 6, "too_close_to_tell": 37}, "mean_difference": 0.163, "mean_absolute_difference_as_percent_of_the_mean_size": 5.2, "mean_absolute_difference_in_changes_between_members_as_percent_of_their_mean_size": 26.5}}}, {"quantity": "the formation energy at charge −1, in eV", "methods_and_checks": ["Plane-wave PAW DFT, in periodic amorphous cells of about 72 metal atoms that a learned potential quenched and r²SCAN relaxed. r²SCAN found the structures, and the hybrids are single points there. DD-PBE0 has 1/ε∞ of exact exchange, and HISS is a double range-separated hybrid. \"HSE06, relaxed\" is no single point, but has each structure converged again in HSE06. At each charge DFT relaxed starting structures about the site, and for a full shell that stayed there a learned potential proposed more. The lowest form at the site was taken, which needn't be the lowest in the cell. Where hops were searched, it then settled, step by step, into any lower minimum that it reaches with its electrons kept, either over less than 0.2 eV or, if that minimum is no hop away, by a way no higher than its lowest hop. Values are for the settled form unless they say otherwise. Only forms with the H on metal were searched, and a hydroxyl beside trapped electrons may lie lower. Further electrons count as the defect's if a metal within 4.2 Å of the H has a good share of them, so their trap may be a new bond beside it. Some starts at −1 moved metals or an O by 1 to 3 Å to make room for one, and how fast such a form arises is unknown. The learned potential followed up only the first round of those starts, and only where that gave a new or lower form. A formation energy has the Fermi level at the conduction edge, counts O from ½O₂ and H from ½H₂ at rest, and has Kumagai and Oba's correction for a charge's images. A level (q/q′) is the Fermi level at which those charges tie. Levels are counted from the same method's conduction edge in the perfect cell, with its atoms at rest, so a negative one is in the gap and a positive one in the band. A site that has no such form, as one that traps nothing, has no value. From each method's conduction edge, 29 levels lay on average 0.57 eV higher in r²SCAN than in the RPA with G₀W₀'s edge, and 0.40 higher in HSE06 (19 and 14% of G₀W₀'s gap). DD-PBE0's and HISS's differed from the RPA's by 2 and 5% of it (root mean squares), though their gaps are 17% wider. In a larger sample r²SCAN's offset from the RPA was about 60% greater in Ga₂O₃ than in In-rich films, and HSE06's 35% (from seven and eight levels), so both probably understate a fall in levels with Ga. Shallow forms may ionise in a larger cell, and are commonest in films with little Ga. We found no measured thermodynamic level or formation energy of this defect in an amorphous film, so those and their trends with composition are unchecked. In crystalline ZnO, r²SCAN makes H on an O site a shallow donor, as is observed. Five of hydrogen's harmonic wavenumbers in crystalline ZnO and In₂O₃ were 5.3% from measured ones in r²SCAN (root mean square, with the stretches' anharmonicity taken out), which just misses our bar of 5%. This defect's two were 8% low and 5% high. HSE06's gap of amorphous InGaZnO₄ is 21% under measured ones, and DD-PBE0's and HISS's are 8 to 9% over."], "members": [{"member": "cell 1, site 110 (InGaZn)", "note": "Its trapped form is shallow in r²SCAN.", "r²SCAN": 3.98, "HSE06": 3.84, "DD-PBE0": 3.55, "HISS": 4.17, "HSE06, relaxed": 3.77}, {"member": "cell 1, site 128 (GaZn2)", "r²SCAN": 4.96, "HSE06": 4.74, "DD-PBE0": 4.37, "HISS": 4.91, "HSE06, relaxed": 4.7}, {"member": "cell 1, site 167 (InGaZn)", "r²SCAN": 4.36, "HSE06": 3.93, "DD-PBE0": 3.49, "HISS": 3.93, "HSE06, relaxed": 3.9}, {"member": "cell 2, site 101 (InGa2Zn)", "note": "Its trapped form is shallow in r²SCAN.", "r²SCAN": 5.06, "HSE06": 4.77, "DD-PBE0": 4.36, "HISS": 4.79, "HSE06, relaxed": 4.7}, {"member": "cell 2, site 117 (In2Zn2)", "r²SCAN": 4.29, "HSE06": 3.92, "DD-PBE0": 3.5, "HISS": 3.94, "HSE06, relaxed": 3.87}, {"member": "cell 2, site 87 (In2Zn)", "note": "Its trapped form is shallow in r²SCAN.", "r²SCAN": 4.34, "HSE06": 4.04, "DD-PBE0": 3.67, "HISS": 4.25, "HSE06, relaxed": 4.0}, {"member": "cell 3, site 140 (Ga2Zn)", "r²SCAN": 4.54, "HSE06": 4.18, "DD-PBE0": 3.79, "HISS": 4.36, "HSE06, relaxed": 4.13}, {"member": "cell 3, site 144 (In2Zn2)", "r²SCAN": 3.3, "HSE06": 2.79, "DD-PBE0": 2.3, "HISS": 2.65, "HSE06, relaxed": 2.73}, {"member": "cell 3, site 156 (Ga2Zn)", "r²SCAN": 3.73, "HSE06": 3.36, "DD-PBE0": 2.9, "HISS": 3.33}, {"member": "cell 4, site 124 (In2Zn2)", "note": "Its trapped form is shallow in r²SCAN.", "r²SCAN": 4.67, "HSE06": 4.31, "DD-PBE0": 3.91, "HISS": 4.46, "HSE06, relaxed": 4.27}, {"member": "cell 4, site 93 (Ga2Zn)", "note": "Its defect led to a lower form of the cell.", "r²SCAN": 4.7, "HSE06": 4.43, "DD-PBE0": 3.99, "HISS": 4.41, "HSE06, relaxed": 4.38}, {"member": "cell 4, site 95 (InGaZn)", "note": "Its defect led to a lower form of the cell.", "r²SCAN": 3.72, "HSE06": 3.37, "DD-PBE0": 3.01, "HISS": 3.57, "HSE06, relaxed": 3.33}, {"member": "cell 5, site 109 (Ga2Zn)", "r²SCAN": 5.07, "HSE06": 4.74, "DD-PBE0": 4.35, "HISS": 4.87, "HSE06, relaxed": 4.73}, {"member": "cell 5, site 151 (Ga2Zn)", "r²SCAN": 4.89, "HSE06": 4.59, "DD-PBE0": 4.16, "HISS": 4.59, "HSE06, relaxed": 4.57}, {"member": "cell 5, site 98 (InGaZn)", "note": "Its trapped form is shallow in r²SCAN.", "r²SCAN": 4.87, "HSE06": 4.52, "DD-PBE0": 4.11, "HISS": 4.61, "HSE06, relaxed": 4.49}, {"member": "cell 6, site 159 (In2Ga)", "r²SCAN": 4.35, "HSE06": 4.13, "DD-PBE0": 3.78, "HISS": 4.33, "HSE06, relaxed": 4.1}, {"member": "cell 6, site 162 (InZn2)", "r²SCAN": 3.48, "HSE06": 3.11, "DD-PBE0": 2.67, "HISS": 3.09, "HSE06, relaxed": 3.07}, {"member": "cell 6, site 94 (In2Ga)", "r²SCAN": 4.37, "HSE06": 4.06, "DD-PBE0": 3.68, "HISS": 4.15, "HSE06, relaxed": 4.01}, {"member": "cell 7, site 102 (In2GaZn)", "r²SCAN": 4.03, "HSE06": 3.74, "DD-PBE0": 3.34, "HISS": 3.8, "HSE06, relaxed": 3.7}, {"member": "cell 7, site 142 (Ga2Zn2)", "r²SCAN": 4.96, "HSE06": 4.75, "DD-PBE0": 4.37, "HISS": 4.87, "HSE06, relaxed": 4.7}, {"member": "cell 7, site 77 (InGaZn)", "r²SCAN": 3.88, "HSE06": 3.61, "DD-PBE0": 3.18, "HISS": 3.65, "HSE06, relaxed": 3.58}, {"member": "cell 8, site 117 (InZn2)", "r²SCAN": 4.14, "HSE06": 4.01, "DD-PBE0": 3.63, "HISS": 4.16, "HSE06, relaxed": 3.96}, {"member": "cell 8, site 75 (Ga2Zn)", "r²SCAN": 4.77, "HSE06": 4.28, "DD-PBE0": 3.85, "HISS": 4.26, "HSE06, relaxed": 4.25}, {"member": "cell 8, site 78 (GaZn2)", "note": "Its trapped form is shallow in r²SCAN.", "r²SCAN": 4.77, "HSE06": 4.73, "DD-PBE0": 4.41, "HISS": 5.02, "HSE06, relaxed": 4.68}], "agreement": {"margin": 0.05, "all methods": {"on_each_member's_sign": {"agree": 24, "disagree": 0}, "on_each_pair's_order": {"agree": 236, "disagree": 16, "too_close_to_tell": 24}}, "HSE06 against r²SCAN": {"on_each_member's_sign": {"agree": 24, "disagree": 0}, "on_each_pair's_order": {"agree": 244, "disagree": 5, "too_close_to_tell": 27}, "mean_difference": -0.303, "mean_absolute_difference_as_percent_of_the_mean_size": 6.9, "mean_absolute_difference_in_changes_between_members_as_percent_of_their_mean_size": 20.4}, "DD-PBE0 against r²SCAN": {"on_each_member's_sign": {"agree": 24, "disagree": 0}, "on_each_pair's_order": {"agree": 242, "disagree": 8, "too_close_to_tell": 26}, "mean_difference": -0.703, "mean_absolute_difference_as_percent_of_the_mean_size": 16.0, "mean_absolute_difference_in_changes_between_members_as_percent_of_their_mean_size": 27.1}, "HISS against r²SCAN": {"on_each_member's_sign": {"agree": 24, "disagree": 0}, "on_each_pair's_order": {"agree": 237, "disagree": 16, "too_close_to_tell": 23}, "mean_difference": -0.211, "mean_absolute_difference_as_percent_of_the_mean_size": 5.7, "mean_absolute_difference_in_changes_between_members_as_percent_of_their_mean_size": 38.7}, "HSE06, relaxed against r²SCAN": {"on_each_member's_sign": {"agree": 23, "disagree": 0}, "on_each_pair's_order": {"agree": 222, "disagree": 5, "too_close_to_tell": 26}, "mean_difference": -0.343, "mean_absolute_difference_as_percent_of_the_mean_size": 7.8, "mean_absolute_difference_in_changes_between_members_as_percent_of_their_mean_size": 20.8}}}, {"quantity": "the energy of filling the same site's vacancy from H₂, from charge 0 to +1, for each H and with electrons at the conduction edge, in eV", "methods_and_checks": ["Plane-wave PAW DFT, in periodic amorphous cells of about 72 metal atoms that a learned potential quenched and r²SCAN relaxed. r²SCAN found the structures, and the hybrids are single points there. DD-PBE0 has 1/ε∞ of exact exchange, and HISS is a double range-separated hybrid. \"HSE06, relaxed\" is no single point, but has each structure converged again in HSE06. At each charge DFT relaxed starting structures about the site, and for a full shell that stayed there a learned potential proposed more. The lowest form at the site was taken, which needn't be the lowest in the cell. Where hops were searched, it then settled, step by step, into any lower minimum that it reaches with its electrons kept, either over less than 0.2 eV or, if that minimum is no hop away, by a way no higher than its lowest hop. Values are for the settled form unless they say otherwise. Only forms with the H on metal were searched, and a hydroxyl beside trapped electrons may lie lower. Further electrons count as the defect's if a metal within 4.2 Å of the H has a good share of them, so their trap may be a new bond beside it. Some starts at −1 moved metals or an O by 1 to 3 Å to make room for one, and how fast such a form arises is unknown. The learned potential followed up only the first round of those starts, and only where that gave a new or lower form. A formation energy has the Fermi level at the conduction edge, counts O from ½O₂ and H from ½H₂ at rest, and has Kumagai and Oba's correction for a charge's images. A level (q/q′) is the Fermi level at which those charges tie. Levels are counted from the same method's conduction edge in the perfect cell, with its atoms at rest, so a negative one is in the gap and a positive one in the band. A site that has no such form, as one that traps nothing, has no value. From each method's conduction edge, 29 levels lay on average 0.57 eV higher in r²SCAN than in the RPA with G₀W₀'s edge, and 0.40 higher in HSE06 (19 and 14% of G₀W₀'s gap). DD-PBE0's and HISS's differed from the RPA's by 2 and 5% of it (root mean squares), though their gaps are 17% wider. In a larger sample r²SCAN's offset from the RPA was about 60% greater in Ga₂O₃ than in In-rich films, and HSE06's 35% (from seven and eight levels), so both probably understate a fall in levels with Ga. Shallow forms may ionise in a larger cell, and are commonest in films with little Ga. We found no measured thermodynamic level or formation energy of this defect in an amorphous film, so those and their trends with composition are unchecked. In crystalline ZnO, r²SCAN makes H on an O site a shallow donor, as is observed. Five of hydrogen's harmonic wavenumbers in crystalline ZnO and In₂O₃ were 5.3% from measured ones in r²SCAN (root mean square, with the stretches' anharmonicity taken out), which just misses our bar of 5%. This defect's two were 8% low and 5% high. HSE06's gap of amorphous InGaZnO₄ is 21% under measured ones, and DD-PBE0's and HISS's are 8 to 9% over."], "members": [{"member": "cell 1, site 110 (InGaZn)", "r²SCAN": -0.43, "HSE06": -0.15, "DD-PBE0": 0.29, "HISS": 0.02, "HSE06, relaxed": -0.13}, {"member": "cell 1, site 128 (GaZn2)", "r²SCAN": -0.73, "HSE06": -0.56, "DD-PBE0": -0.11, "HISS": -0.44, "HSE06, relaxed": -0.53}, {"member": "cell 1, site 167 (InGaZn)", "r²SCAN": -0.26, "HSE06": 0.0, "DD-PBE0": 0.43, "HISS": 0.17, "HSE06, relaxed": 0.04}, {"member": "cell 2, site 101 (InGa2Zn)", "r²SCAN": -0.5, "HSE06": -0.31, "DD-PBE0": 0.11, "HISS": -0.18}, {"member": "cell 2, site 117 (In2Zn2)", "r²SCAN": -0.45, "HSE06": -0.02, "DD-PBE0": 0.54, "HISS": 0.44, "HSE06, relaxed": 0.04}, {"member": "cell 2, site 87 (In2Zn)", "r²SCAN": -0.19, "HSE06": 0.13, "DD-PBE0": 0.58, "HISS": 0.35, "HSE06, relaxed": 0.16}, {"member": "cell 3, site 140 (Ga2Zn)", "r²SCAN": -1.0, "HSE06": -0.96, "HISS": -1.1}, {"member": "cell 3, site 144 (In2Zn2)", "r²SCAN": -0.34, "HSE06": 0.16, "DD-PBE0": 0.66, "HISS": 0.55, "HSE06, relaxed": 0.26}, {"member": "cell 3, site 156 (Ga2Zn)", "r²SCAN": -0.64, "HSE06": -0.47, "DD-PBE0": -0.01, "HISS": -0.32}, {"member": "cell 4, site 124 (In2Zn2)", "r²SCAN": -0.8, "HSE06": -0.52, "DD-PBE0": -0.05, "HISS": -0.33, "HSE06, relaxed": -0.48}, {"member": "cell 5, site 151 (Ga2Zn)", "r²SCAN": 0.23, "HSE06": 0.45, "DD-PBE0": 0.93, "HISS": 0.59, "HSE06, relaxed": 0.49}, {"member": "cell 5, site 98 (InGaZn)", "r²SCAN": -0.83, "HSE06": -0.62, "DD-PBE0": -0.18, "HISS": -0.47}, {"member": "cell 6, site 159 (In2Ga)", "r²SCAN": -0.9, "HSE06": -0.68, "DD-PBE0": -0.28, "HISS": -0.69, "HSE06, relaxed": -0.62}, {"member": "cell 6, site 162 (InZn2)", "r²SCAN": -0.53, "HSE06": -0.29, "DD-PBE0": 0.15, "HISS": -0.17, "HSE06, relaxed": -0.25}, {"member": "cell 6, site 94 (In2Ga)", "r²SCAN": -0.06, "HSE06": 0.2, "DD-PBE0": 0.65, "HISS": 0.32, "HSE06, relaxed": 0.23}, {"member": "cell 7, site 102 (In2GaZn)", "r²SCAN": -0.68, "HSE06": -0.43, "DD-PBE0": 0.06, "HISS": -0.16, "HSE06, relaxed": -0.37}, {"member": "cell 7, site 142 (Ga2Zn2)", "r²SCAN": -0.32, "HSE06": -0.11, "DD-PBE0": 0.33, "HISS": 0.03, "HSE06, relaxed": -0.07}, {"member": "cell 7, site 77 (InGaZn)", "r²SCAN": 0.04, "HSE06": 0.4, "DD-PBE0": 0.89, "HISS": 0.77, "HSE06, relaxed": 0.43}, {"member": "cell 8, site 117 (InZn2)", "r²SCAN": -0.38, "HSE06": 0.02, "DD-PBE0": 0.55, "HSE06, relaxed": 0.08}, {"member": "cell 8, site 75 (Ga2Zn)", "r²SCAN": -0.55, "HSE06": -0.32, "DD-PBE0": 0.12, "HISS": -0.17, "HSE06, relaxed": -0.29}, {"member": "cell 8, site 78 (GaZn2)", "r²SCAN": -0.65, "HSE06": -0.45, "DD-PBE0": -0.03, "HISS": -0.37}]}, {"quantity": "the energy of filling the same site's vacancy from H₂, from charge +2 to +1, for each H and with electrons at the conduction edge, in eV", "methods_and_checks": ["Plane-wave PAW DFT, in periodic amorphous cells of about 72 metal atoms that a learned potential quenched and r²SCAN relaxed. r²SCAN found the structures, and the hybrids are single points there. DD-PBE0 has 1/ε∞ of exact exchange, and HISS is a double range-separated hybrid. \"HSE06, relaxed\" is no single point, but has each structure converged again in HSE06. At each charge DFT relaxed starting structures about the site, and for a full shell that stayed there a learned potential proposed more. The lowest form at the site was taken, which needn't be the lowest in the cell. Where hops were searched, it then settled, step by step, into any lower minimum that it reaches with its electrons kept, either over less than 0.2 eV or, if that minimum is no hop away, by a way no higher than its lowest hop. Values are for the settled form unless they say otherwise. Only forms with the H on metal were searched, and a hydroxyl beside trapped electrons may lie lower. Further electrons count as the defect's if a metal within 4.2 Å of the H has a good share of them, so their trap may be a new bond beside it. Some starts at −1 moved metals or an O by 1 to 3 Å to make room for one, and how fast such a form arises is unknown. The learned potential followed up only the first round of those starts, and only where that gave a new or lower form. A formation energy has the Fermi level at the conduction edge, counts O from ½O₂ and H from ½H₂ at rest, and has Kumagai and Oba's correction for a charge's images. A level (q/q′) is the Fermi level at which those charges tie. Levels are counted from the same method's conduction edge in the perfect cell, with its atoms at rest, so a negative one is in the gap and a positive one in the band. A site that has no such form, as one that traps nothing, has no value. From each method's conduction edge, 29 levels lay on average 0.57 eV higher in r²SCAN than in the RPA with G₀W₀'s edge, and 0.40 higher in HSE06 (19 and 14% of G₀W₀'s gap). DD-PBE0's and HISS's differed from the RPA's by 2 and 5% of it (root mean squares), though their gaps are 17% wider. In a larger sample r²SCAN's offset from the RPA was about 60% greater in Ga₂O₃ than in In-rich films, and HSE06's 35% (from seven and eight levels), so both probably understate a fall in levels with Ga. Shallow forms may ionise in a larger cell, and are commonest in films with little Ga. We found no measured thermodynamic level or formation energy of this defect in an amorphous film, so those and their trends with composition are unchecked. In crystalline ZnO, r²SCAN makes H on an O site a shallow donor, as is observed. Five of hydrogen's harmonic wavenumbers in crystalline ZnO and In₂O₃ were 5.3% from measured ones in r²SCAN (root mean square, with the stretches' anharmonicity taken out), which just misses our bar of 5%. This defect's two were 8% low and 5% high. HSE06's gap of amorphous InGaZnO₄ is 21% under measured ones, and DD-PBE0's and HISS's are 8 to 9% over."], "members": [{"member": "cell 1, site 110 (InGaZn)", "r²SCAN": -0.94, "HSE06": -1.11, "DD-PBE0": -1.66, "HISS": -1.51, "HSE06, relaxed": -1.16}, {"member": "cell 1, site 128 (GaZn2)", "r²SCAN": -0.51, "HSE06": -0.68, "DD-PBE0": -1.24, "HISS": -1.15, "HSE06, relaxed": -0.72}, {"member": "cell 1, site 167 (InGaZn)", "r²SCAN": -0.79, "HSE06": -1.0, "DD-PBE0": -1.54, "HISS": -1.38, "HSE06, relaxed": -1.03}, {"member": "cell 2, site 101 (InGa2Zn)", "r²SCAN": 0.24, "HSE06": 0.19, "DD-PBE0": -0.33, "HISS": -0.17}, {"member": "cell 2, site 117 (In2Zn2)", "r²SCAN": -0.28, "HSE06": -0.47, "DD-PBE0": -1.01, "HISS": -0.89, "HSE06, relaxed": -0.51}, {"member": "cell 2, site 87 (In2Zn)", "r²SCAN": -0.01, "HSE06": -0.13, "DD-PBE0": -0.68, "HISS": -0.53, "HSE06, relaxed": -0.17}, {"member": "cell 3, site 140 (Ga2Zn)", "r²SCAN": -0.4, "HSE06": -0.46, "DD-PBE0": -1.06, "HISS": -0.98, "HSE06, relaxed": -0.5}, {"member": "cell 3, site 144 (In2Zn2)", "r²SCAN": -0.78, "HSE06": -1.21, "DD-PBE0": -1.8, "HISS": -1.83, "HSE06, relaxed": -1.23}, {"member": "cell 3, site 156 (Ga2Zn)", "r²SCAN": -0.31, "HSE06": -0.34, "DD-PBE0": -0.79, "HISS": -0.56}, {"member": "cell 4, site 124 (In2Zn2)", "r²SCAN": -0.51, "HSE06": -0.72, "DD-PBE0": -1.31, "HISS": -1.16, "HSE06, relaxed": -0.74}, {"member": "cell 5, site 151 (Ga2Zn)", "r²SCAN": -0.45, "HSE06": -0.51, "DD-PBE0": -0.98, "HISS": -0.88, "HSE06, relaxed": -0.53}, {"member": "cell 5, site 98 (InGaZn)", "r²SCAN": -0.07, "HSE06": -0.25, "DD-PBE0": -0.79, "HISS": -0.65}, {"member": "cell 6, site 159 (In2Ga)", "r²SCAN": -1.4, "HSE06": -1.59, "DD-PBE0": -2.15, "HISS": -2.06, "HSE06, relaxed": -1.63}, {"member": "cell 6, site 162 (InZn2)", "r²SCAN": -0.66, "HSE06": -0.91, "DD-PBE0": -1.47, "HISS": -1.34, "HSE06, relaxed": -0.9}, {"member": "cell 6, site 94 (In2Ga)", "r²SCAN": -0.22, "HSE06": -0.47, "DD-PBE0": -1.03, "HISS": -0.94, "HSE06, relaxed": -0.51}, {"member": "cell 7, site 102 (In2GaZn)", "r²SCAN": -0.41, "DD-PBE0": -1.21, "HISS": -1.07, "HSE06, relaxed": -0.65}, {"member": "cell 7, site 142 (Ga2Zn2)", "r²SCAN": 0.36, "HSE06": 0.29, "DD-PBE0": -0.22, "HISS": -0.02, "HSE06, relaxed": 0.24}, {"member": "cell 7, site 77 (InGaZn)", "r²SCAN": -0.54, "HSE06": -0.75, "DD-PBE0": -1.3, "HISS": -1.16}, {"member": "cell 8, site 117 (InZn2)", "r²SCAN": -0.38, "HSE06": -0.51, "DD-PBE0": -1.07, "HISS": -0.97, "HSE06, relaxed": -0.53}, {"member": "cell 8, site 75 (Ga2Zn)", "r²SCAN": -1.35, "HSE06": -1.55, "DD-PBE0": -2.06, "HISS": -1.88, "HSE06, relaxed": -1.59}, {"member": "cell 8, site 78 (GaZn2)", "HSE06": -0.75, "DD-PBE0": -1.33, "HISS": -1.33, "HSE06, relaxed": -0.79}]}, {"quantity": "the barrier of the lowest hop found at charge +1 (from H on metal to a hydroxyl), in eV", "methods_and_checks": ["Plane-wave PAW DFT, in periodic amorphous cells of about 72 metal atoms that a learned potential quenched and r²SCAN relaxed. r²SCAN found the structures, and the hybrids are single points there. DD-PBE0 has 1/ε∞ of exact exchange, and HISS is a double range-separated hybrid. \"HSE06, relaxed\" is no single point, but has each structure converged again in HSE06. At each charge DFT relaxed starting structures about the site, and for a full shell that stayed there a learned potential proposed more. The lowest form at the site was taken, which needn't be the lowest in the cell. Where hops were searched, it then settled, step by step, into any lower minimum that it reaches with its electrons kept, either over less than 0.2 eV or, if that minimum is no hop away, by a way no higher than its lowest hop. Values are for the settled form unless they say otherwise. Only forms with the H on metal were searched, and a hydroxyl beside trapped electrons may lie lower. Further electrons count as the defect's if a metal within 4.2 Å of the H has a good share of them, so their trap may be a new bond beside it. Some starts at −1 moved metals or an O by 1 to 3 Å to make room for one, and how fast such a form arises is unknown. The learned potential followed up only the first round of those starts, and only where that gave a new or lower form. A hop moves an O or H by over 1.5 Å to another site, or changes what an H is bonded to. It keeps any trapped electrons at every minimum and saddle on its way, and in r²SCAN has a barrier back of at least 0.15 eV. Its barrier is r²SCAN's highest saddle over the start, with no zero-point energy or correction for images. Where it has several, those within 0.1 eV of that one were tested too, and some lower ones, as where its prefactor is large. Its rate adds the waiting time over any of them that lengthens the wait by a quarter or more in some method. An untested one may still be the slowest. A rate is along that one way, and counts no time in any minimum but the start. A hop's end may fall further. A single hop may be undone, so these aren't the activation energies of diffusion. A hop is a site's lowest of its sort in r²SCAN, even where the defect would sooner ionise. A site has no value where none of that sort was converged, and may have none where its search suggests a lower one, so those that have one needn't be typical. Nor has it one in a method in which the hop is shallow, with a filled level at its start or a counted saddle over the conduction edge or within 0.3 eV of it. Against the RPA at the same structures, 36 barriers of defects with H were on average 12% lower in r²SCAN, and 7 to 8% in HSE06 and DD-PBE0, while HISS's scattered by 12%. For 24 of bare vacancies, the root mean square difference was 5% in HSE06 and DD-PBE0, 10% in r²SCAN and 14% in HISS. Converged again in cells eight times as large, in r²SCAN at the lower cutoff, 61 barriers moved by 0.10 eV (root mean square; 12% of their mean), and most where the defect rearranges the film widely. Nine more had saddles whose filled level lay over r²SCAN's conduction edge or within 0.3 eV of it, and at least four of those ionised. Even with their electrons kept at the defect, the nine fell by 25% on average (17% in HSE06 at those structures), and two by over 75%. We found no measured barrier or rate that is known to be this defect's, so these values are unchecked. Models of films' anneals and transistors' drift that were built on like calculations have missed their tests against measurements."], "members": [{"member": "cell 1, site 110 (InGaZn)", "r²SCAN": 0.99, "HSE06": 1.0, "DD-PBE0": 1.06, "HISS": 1.11, "HSE06, relaxed": 0.99}, {"member": "cell 1, site 128 (GaZn2)", "r²SCAN": 0.96, "HSE06": 1.04, "DD-PBE0": 1.12, "HISS": 1.29, "HSE06, relaxed": 1.04}, {"member": "cell 1, site 167 (InGaZn)", "r²SCAN": 1.3, "HSE06": 1.46, "DD-PBE0": 1.56, "HISS": 1.71, "HSE06, relaxed": 1.46}, {"member": "cell 2, site 101 (InGa2Zn)", "r²SCAN": 0.98, "HSE06": 1.0, "DD-PBE0": 1.05, "HISS": 1.17}, {"member": "cell 2, site 87 (In2Zn)", "r²SCAN": 1.21, "HSE06": 1.26, "DD-PBE0": 1.35, "HISS": 1.5, "HSE06, relaxed": 1.27}, {"member": "cell 3, site 144 (In2Zn2)", "r²SCAN": 0.68, "HSE06": 0.67, "DD-PBE0": 0.73, "HISS": 0.82, "HSE06, relaxed": 0.68}, {"member": "cell 3, site 156 (Ga2Zn)", "r²SCAN": 1.19, "HSE06": 1.22, "DD-PBE0": 1.25, "HISS": 1.33}, {"member": "cell 4, site 124 (In2Zn2)", "r²SCAN": 1.58, "HSE06": 1.6, "DD-PBE0": 1.69, "HISS": 1.78, "HSE06, relaxed": 1.59}, {"member": "cell 4, site 93 (Ga2Zn)", "note": "Its defect led to a lower form of the cell.", "r²SCAN": 1.92, "HSE06": 2.01, "DD-PBE0": 2.1, "HISS": 2.25, "HSE06, relaxed": 2.01}, {"member": "cell 4, site 95 (InGaZn)", "note": "Its defect led to a lower form of the cell.", "r²SCAN": 1.14, "HSE06": 1.23, "DD-PBE0": 1.31, "HISS": 1.45, "HSE06, relaxed": 1.24}, {"member": "cell 5, site 109 (Ga2Zn)", "r²SCAN": 1.2, "HSE06": 1.32, "DD-PBE0": 1.45, "HISS": 1.67, "HSE06, relaxed": 1.32}, {"member": "cell 5, site 151 (Ga2Zn)", "r²SCAN": 1.18, "HSE06": 1.25, "DD-PBE0": 1.3, "HISS": 1.42, "HSE06, relaxed": 1.24}, {"member": "cell 5, site 98 (InGaZn)", "note": "In r²SCAN it would probably ionise first.", "r²SCAN": 1.4, "HSE06": 1.47, "DD-PBE0": 1.54, "HISS": 1.71}, {"member": "cell 6, site 159 (In2Ga)", "r²SCAN": 1.58, "HSE06": 1.61, "DD-PBE0": 1.71, "HISS": 1.89, "HSE06, relaxed": 1.61}, {"member": "cell 6, site 162 (InZn2)", "r²SCAN": 1.33, "HSE06": 1.38, "DD-PBE0": 1.51, "HISS": 1.72, "HSE06, relaxed": 1.38}, {"member": "cell 6, site 94 (In2Ga)", "HSE06": 0.94, "DD-PBE0": 1.02, "HISS": 1.21, "HSE06, relaxed": 0.95}, {"member": "cell 7, site 102 (In2GaZn)", "HSE06": 0.93, "DD-PBE0": 1.0, "HISS": 1.13, "HSE06, relaxed": 0.89}, {"member": "cell 7, site 142 (Ga2Zn2)", "r²SCAN": 1.58, "HSE06": 1.75, "DD-PBE0": 1.9, "HISS": 2.16, "HSE06, relaxed": 1.75}, {"member": "cell 7, site 77 (InGaZn)", "r²SCAN": 1.41, "HSE06": 1.42, "DD-PBE0": 1.47, "HISS": 1.55, "HSE06, relaxed": 1.43}, {"member": "cell 8, site 117 (InZn2)", "r²SCAN": 1.19, "HSE06": 1.09, "DD-PBE0": 1.13, "HISS": 1.2, "HSE06, relaxed": 1.1}, {"member": "cell 8, site 75 (Ga2Zn)", "r²SCAN": 1.41, "HSE06": 1.46, "DD-PBE0": 1.57, "HISS": 1.76, "HSE06, relaxed": 1.46}, {"member": "cell 8, site 78 (GaZn2)", "r²SCAN": 1.28, "HSE06": 1.25, "DD-PBE0": 1.3, "HISS": 1.41, "HSE06, relaxed": 1.28}]}, {"quantity": "the barrier of the lowest hop found at charge +1 (H moves among the metals), in eV", "methods_and_checks": ["Plane-wave PAW DFT, in periodic amorphous cells of about 72 metal atoms that a learned potential quenched and r²SCAN relaxed. r²SCAN found the structures, and the hybrids are single points there. DD-PBE0 has 1/ε∞ of exact exchange, and HISS is a double range-separated hybrid. \"HSE06, relaxed\" is no single point, but has each structure converged again in HSE06. At each charge DFT relaxed starting structures about the site, and for a full shell that stayed there a learned potential proposed more. The lowest form at the site was taken, which needn't be the lowest in the cell. Where hops were searched, it then settled, step by step, into any lower minimum that it reaches with its electrons kept, either over less than 0.2 eV or, if that minimum is no hop away, by a way no higher than its lowest hop. Values are for the settled form unless they say otherwise. Only forms with the H on metal were searched, and a hydroxyl beside trapped electrons may lie lower. Further electrons count as the defect's if a metal within 4.2 Å of the H has a good share of them, so their trap may be a new bond beside it. Some starts at −1 moved metals or an O by 1 to 3 Å to make room for one, and how fast such a form arises is unknown. The learned potential followed up only the first round of those starts, and only where that gave a new or lower form. A hop moves an O or H by over 1.5 Å to another site, or changes what an H is bonded to. It keeps any trapped electrons at every minimum and saddle on its way, and in r²SCAN has a barrier back of at least 0.15 eV. Its barrier is r²SCAN's highest saddle over the start, with no zero-point energy or correction for images. Where it has several, those within 0.1 eV of that one were tested too, and some lower ones, as where its prefactor is large. Its rate adds the waiting time over any of them that lengthens the wait by a quarter or more in some method. An untested one may still be the slowest. A rate is along that one way, and counts no time in any minimum but the start. A hop's end may fall further. A single hop may be undone, so these aren't the activation energies of diffusion. A hop is a site's lowest of its sort in r²SCAN, even where the defect would sooner ionise. A site has no value where none of that sort was converged, and may have none where its search suggests a lower one, so those that have one needn't be typical. Nor has it one in a method in which the hop is shallow, with a filled level at its start or a counted saddle over the conduction edge or within 0.3 eV of it. Against the RPA at the same structures, 36 barriers of defects with H were on average 12% lower in r²SCAN, and 7 to 8% in HSE06 and DD-PBE0, while HISS's scattered by 12%. For 24 of bare vacancies, the root mean square difference was 5% in HSE06 and DD-PBE0, 10% in r²SCAN and 14% in HISS. Converged again in cells eight times as large, in r²SCAN at the lower cutoff, 61 barriers moved by 0.10 eV (root mean square; 12% of their mean), and most where the defect rearranges the film widely. Nine more had saddles whose filled level lay over r²SCAN's conduction edge or within 0.3 eV of it, and at least four of those ionised. Even with their electrons kept at the defect, the nine fell by 25% on average (17% in HSE06 at those structures), and two by over 75%. We found no measured barrier or rate that is known to be this defect's, so these values are unchecked. Models of films' anneals and transistors' drift that were built on like calculations have missed their tests against measurements."], "members": [{"member": "cell 1, site 110 (InGaZn)", "r²SCAN": 1.0, "HSE06": 0.97, "DD-PBE0": 0.99, "HISS": 1.05, "HSE06, relaxed": 0.97}, {"member": "cell 1, site 128 (GaZn2)", "r²SCAN": 1.16, "HSE06": 1.14, "DD-PBE0": 1.16, "HISS": 1.3, "HSE06, relaxed": 1.13}, {"member": "cell 2, site 87 (In2Zn)", "r²SCAN": 2.15, "HSE06": 2.27, "DD-PBE0": 2.34, "HISS": 2.49, "HSE06, relaxed": 2.26}, {"member": "cell 3, site 144 (In2Zn2)", "r²SCAN": 1.57, "HSE06": 1.43, "DD-PBE0": 1.41, "HISS": 1.33, "HSE06, relaxed": 1.42}, {"member": "cell 3, site 156 (Ga2Zn)", "r²SCAN": 0.96, "HSE06": 0.98, "DD-PBE0": 0.97, "HISS": 1.0}, {"member": "cell 4, site 124 (In2Zn2)", "r²SCAN": 0.54, "HSE06": 0.57, "DD-PBE0": 0.59, "HSE06, relaxed": 0.57}, {"member": "cell 4, site 93 (Ga2Zn)", "note": "Its defect led to a lower form of the cell.", "r²SCAN": 0.81, "HSE06": 0.79, "DD-PBE0": 0.75, "HISS": 0.72, "HSE06, relaxed": 0.77}, {"member": "cell 4, site 95 (InGaZn)", "note": "Its defect led to a lower form of the cell.", "r²SCAN": 0.49, "HSE06": 0.54, "DD-PBE0": 0.53, "HISS": 0.56, "HSE06, relaxed": 0.53}, {"member": "cell 5, site 151 (Ga2Zn)", "r²SCAN": 2.13, "HSE06": 2.05, "DD-PBE0": 2.03, "HISS": 2.11, "HSE06, relaxed": 2.05}, {"member": "cell 5, site 98 (InGaZn)", "note": "In r²SCAN it would probably ionise first.", "r²SCAN": 1.44, "HSE06": 1.54, "DD-PBE0": 1.59, "HISS": 1.71}, {"member": "cell 6, site 159 (In2Ga)", "r²SCAN": 2.23, "HSE06": 2.27, "DD-PBE0": 2.31, "HISS": 2.48, "HSE06, relaxed": 2.27}, {"member": "cell 6, site 162 (InZn2)", "r²SCAN": 2.44, "HSE06": 2.59, "DD-PBE0": 2.66, "HISS": 2.84, "HSE06, relaxed": 2.58}, {"member": "cell 6, site 94 (In2Ga)", "r²SCAN": 0.49, "HSE06": 0.44, "DD-PBE0": 0.44, "HISS": 0.49, "HSE06, relaxed": 0.44}, {"member": "cell 7, site 102 (In2GaZn)", "r²SCAN": 0.69, "HSE06": 0.73, "DD-PBE0": 0.76, "HISS": 0.8, "HSE06, relaxed": 0.73}, {"member": "cell 7, site 142 (Ga2Zn2)", "r²SCAN": 1.01, "HSE06": 0.98, "DD-PBE0": 1.0, "HISS": 1.04, "HSE06, relaxed": 1.0}, {"member": "cell 7, site 77 (InGaZn)", "r²SCAN": 1.17, "HSE06": 1.28, "DD-PBE0": 1.32, "HISS": 1.41, "HSE06, relaxed": 1.28}, {"member": "cell 8, site 117 (InZn2)", "r²SCAN": 1.35, "HSE06": 1.1, "DD-PBE0": 1.07, "HISS": 1.0, "HSE06, relaxed": 1.09}, {"member": "cell 8, site 75 (Ga2Zn)", "r²SCAN": 1.83, "HSE06": 1.93, "DD-PBE0": 1.99, "HISS": 2.13, "HSE06, relaxed": 1.94}, {"member": "cell 8, site 78 (GaZn2)", "r²SCAN": 0.64, "HSE06": 0.78, "DD-PBE0": 0.8, "HISS": 1.0, "HSE06, relaxed": 0.8}]}]}